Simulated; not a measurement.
{"material": "amorphous MgSiO₃ on 4H-SiC", "family": "amorphous insulators on GaN and silicon carbide", "design": {"channel": "4H-SiC", "host": "Si", "guest": "Mg", "share": 0.5, "nitrogen": 0}, "what": "band alignment of amorphous MgSiO₃ on 4H-SiC(0001)", "method": "The line-up is the mean of 10 stacks in r²SCAN, and the insulator's edges are the median of 6 vibrating cells in dielectric-dependent PBE0. All were quenched with the learned potential PET-MAD. The channel's edges are HSE06's, with spin–orbit coupling. The code is our DFT code, but for the channel's lattice and spin–orbit shift and the permittivity, which are VASP's. The interfaces are abrupt, with no interlayer. A stack has a gap if r²SCAN gives it over 0.3 eV at its one k-point. The others are averaged in, and the barriers are unsound if they are the majority. The optical permittivity is from r²SCAN in VASP.", "check_against_measurements": {"summary": "Barriers for holes were compared with 18 photoemission values from three groups, mostly of simple oxides on GaN. A change of insulator within one group's values was 0.63 eV off, against 1.03 eV for predicting no change, but among the metal oxides alone it was hardly better than predicting no change. Barriers for electrons failed the same check (1.6 eV off, no better than no change), and oxynitrides, the interface's own dipole and the other properties are unchecked.", "properties": {"barrier for holes": {"bar": "missed, with an error in a change of 0.63 eV, where 0.5 was allowed and predicting no change gives 1.03", "least_change_taken_as_resolved": "0.65 eV"}}, "failed": {"barrier for electrons": "an error in a change of 1.63 eV, against a bar of 0.50 and 1.60 for predicting no change"}}, "caveats": ["The hybrid's gaps of these glasses can miss those of real films by about 2 eV either way. Silica's is 9.9 eV against a measured 8.9 (Afanas'ev and Stesmans, 2000), and MgO's barriers on GaN are 2.3 eV for holes and 0.1 for electrons, against a measured 1.2 and 2.8 (Supardan and colleagues, 2019)."], "caution": "Some of these results are doubtful; see the notes after them.", "against_photoemission": "This very pair wasn't compared. In the check's SiO₂ on 4H-SiC, the insulator's conduction edge over the channel's valence edge is 0.13 eV above one group's measured value, and the barrier for holes is 0.88 eV above one group's measured value. This design may miss by another amount.", "percent_of_stacks_with_a_gap": 100.0, "channel_gap_ev": 3.137, "values": {"electron_barrier_ev": 1.909, "hole_barrier_ev": 2.814, "insulator_gap_ev": 7.861, "density_g_cm3": 2.592, "optical_permittivity": 2.401}, "standard_errors_of_sampling": {"electron_barrier_ev": 0.207, "hole_barrier_ev": 0.212, "insulator_gap_ev": 0.071, "density_g_cm3": 0.024, "optical_permittivity": 0.014}, "definitions": "The barrier for holes is the channel's valence edge less the insulator's, and that for electrons is the insulator's conduction edge less the channel's. By our own rule, the glass's valence edge passes over one filled level for every 20 anions, which in oxides usually puts it 0.2 to 0.7 eV under the highest, and with nitrogen can put it further. Its conduction edge passes over up to as many empty levels that are spread over fewer than ten atoms.", "notes_on_the_results": {"known_limit": "Against 12 measured cases on GaN and SiC, ten of this method's conduction edges were within about 0.8 eV, as often high as low. MgO's was about 3 eV too low, and that of an oxide of Al and Ti 1.5 eV too high. So a change in the barrier for electrons between insulators was no better than predicting none. "}, "run_times": ["r²SCAN and HSE06 on the channel's crystal in our DFT code (8 atoms): 8 s on 16 vCPUs (Intel Xeon).", "melt, quench and vibrations of the glass with PET-MAD, 6 runs (120 atoms): 3,242 to 4,259 s each on 4 vCPUs (AMD EPYC).", "r²SCAN relaxation of the glass in our DFT code, 6 runs (120 atoms): 161 to 710 s each on 16 vCPUs (Intel Xeon).", "levels of the glass in our DFT code, once with HSE06 and twice with dielectric-dependent PBE0, 6 runs (120 atoms): 285 to 844 s each on 16 vCPUs (AMD EPYC, Intel Xeon).", "melt and quench of the insulator on the channel with PET-MAD, 10 runs (295 atoms): 718 to 3,267 s each on 16 vCPUs (AMD EPYC, Intel Xeon).", "r²SCAN relaxation of the stack in our DFT code, 10 runs (391 atoms): 131 to 776 s each on 16 vCPUs (AMD EPYC, Intel Xeon)."]}